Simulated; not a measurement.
{"fragment": "SiI3OC(CH3)(CHC(CH3)(O))", "formula": "SiC5H7O2I3", "face": "NiSi(111)", "about": "Part of a network of reactions for the thermal atomic layer deposition of NiSi on itself. The slab was cut from the crystal at rev-vdW-DF2's lattice (a = 5.156, b = 3.364, c = 5.600 Å), and is 8.2 Å thick, with its lowest 57% of atoms held and Ni and Si outermost. In rev-vdW-DF2 it had the lowest surface energy, by only 1 to 3%, of 39 endings of 9 low-index faces that aren't polar, each in its smallest cell, at chemical potentials midway between those of the film's equilibria with its two neighbouring solids. In rev-vdW-DF2's tests of this slab with Cl, CO and an adatom, a finer k-mesh than the energies' moved an energy of adsorption by up to 0.01 eV (0.8%), a wider cell (where the site was the same) by 0.009 eV (0.7%), and more held layers by 0.03 eV (2.3%), where the percentages are of those energies' mean size.", "method": "Plane-wave PAW DFT. rev-vdW-DF2 made the structures and vibrations, from starts that learned potentials proposed, and r²SCAN+rVV10, optB88-vdW and RPBE are single points on those structures. optB88-vdW is close kin to rev-vdW-DF2, so their agreement shows little, and RPBE has no dispersion, so it binds large fragments too weakly. A star marks what is adsorbed. Each fragment is alone in its cell on a clean face, where a film that grows is crowded and rough. Energies are electronic, with no zero-point energy unless they say so. The slab is Ni56Si64, with its lowest 68 atoms held, in a cell of 1.54 nm² by 27.5 Å, with a dipole correction. Its k-mesh is 2×2 shifted for structures and 3×3 shifted for energies, which are extrapolated from a Gaussian smearing of 0.2 eV. Each energy had a search for lower electronic states. rev-vdW-DF2's also tested for a magnet, and the other methods have spin only where it found one. Free molecules and solids were relaxed in rev-vdW-DF2 too, in cells and meshes of their own, and each method has one cutoff for them and the slab. Atoms count as bonded within 1.22 times the sum of their covalent radii plus 0.1 Å, and hollows of different stacking aren't told apart. Wavenumbers are with the slab held still, so by the reduced mass the stretch of a bond to one of its atoms is too low, by up to about half where that atom is much the lighter.", "search": "The learned potential PET-MAD relaxed 112 starts, which were made by bringing the free molecule down onto the face, so a form that lies behind a barrier isn't among them. It then tried 96 changes to the lowest. Another learned potential relaxed 144 more starts. DFT relaxed 4 of the proposed structures.", "known_errors": ["Against 9 binding energies of H, O and small molecules on Ru, Rh and Ir, derived from measurements, the mean absolute error was 0.33 eV (29% of the mean size) in rev-vdW-DF2, 0.49 (43%) in r²SCAN+rVV10, 0.33 (29%) in optB88-vdW and 0.29 (25%) in RPBE. In rev-vdW-DF2, all of them were too strong. RPBE's error is mostly that of NH₃ and two alkanes, which it binds too weakly or not at all. In rev-vdW-DF2, 7 differences between them of over 0.2 eV (0.61 on average) were 25% off, and 100% had the right sign. So rev-vdW-DF2 missed our pass mark (0.2 eV and 25%, with differences under 50% off and 85% right in sign). Trends between faces are barely tested. No measured case had a halogen, a precursor or a large ligand, or was on Mo or a compound.", "A random 75 early fragments were searched again, about three times as hard and from another seed. In rev-vdW-DF2 that found a state over 0.1 eV lower (3% of a mean formation energy) in 6 of them, by at most 0.8 eV. The larger ones among them had had about 50 to 65 starts on PET-MAD, where later ones have 112."], "first_starts_that_became_something_else_on_PET-MAD": {"cyclo[C(CH3)CHC(CH3)OSiI2O]* + I*": 8, "cyclo[C(CH3)CHC(CH3)OSiIO]* + 2 I*": 2}, "adsorption_energy_eV": {"reaction": "SiI3OC(CH3)(CHC(CH3)(O))(g) → SiI3OC(CH3)(CHC(CH3)(O))*", "rev-vdW-DF2": -2.38, "r²SCAN+rVV10": -2.71, "optB88-vdW": -2.51, "RPBE": -0.25, "range": "2.46 eV, 125% of their mean size (0.33 eV without RPBE)", "signs": "agree"}, "formation_energy_eV": {"reaction": "5 CH4(g) + 2 H2O(g) + SiH4(g) + 3 HI(g) → SiI3OC(CH3)(CHC(CH3)(O))* + 12 H2(g)", "rev-vdW-DF2": 0.53, "r²SCAN+rVV10": 0.78, "optB88-vdW": 0.19, "RPBE": 4.18, "range": "3.99 eV, 281% of their mean size (0.59 eV without RPBE)", "signs": "agree"}, "desorption": {"about": "Whole, by detailed balance with an ideal gas, assuming that every collision sticks with no barrier, on 15 sites a nm². It may react sooner. The adsorbate's atoms vibrate harmonically on a rigid slab, with imaginary modes and those under 50 cm⁻¹ raised to that, which understates the entropy of what is loosely bound.", "°C": [200, 300, 400], "rev-vdW-DF2_zero_point_change_on_adsorbing_eV": -0.01, "free_energy_of_adsorption_at_10_Pa_eV": {"rev-vdW-DF2": [-0.8, -0.47, -0.15], "r²SCAN+rVV10": [-1.13, -0.81, -0.48], "optB88-vdW": [-0.93, -0.6, -0.28]}, "log10_rate_constant_per_s": {"rev-vdW-DF2": [-4.9, -0.6, 2.4], "r²SCAN+rVV10": [-8.5, -3.6, -0.1], "optB88-vdW": [-6.3, -1.8, 1.4], "range": [3.6, 3.0, 2.5]}, "unbound_at_this_structure_or_too_weakly_bound_for_a_rate_in": ["RPBE"]}, "in_rev-vdW-DF2": {"bonded": "O to 1 Si; C to 1 Si; I to 1 Si", "bonds_to_the_slab_Å": {"O6–Si(s)": [1.71], "C9–Si(s)": [2.02], "I17–Si(s)": [2.91]}, "own_bonds_Å": {"C1–C5": 1.49, "C5–O6": 1.36, "C5–C7": 1.37, "C7–C9": 1.5, "C9–C10": 1.53, "C9–O14": 1.46, "O14–Si15": 1.62, "Si15–I16": 2.45, "Si15–I17": 2.54, "Si15–I18": 2.47}, "bader_charge_e": -1.29, "bader_charges_e": {"C1": 0.03, "C5": 0.54, "O6": -1.36, "C7": -0.1, "C9": -0.07, "C10": 0.0, "O14": -1.36, "Si15": 2.02, "I16": -0.43, "I17": -0.33, "I18": -0.43}, "work_function_eV": {"clean": 4.92, "with_it": 4.26}, "largest_move_of_a_slab_atom_Å": 0.28, "wavenumbers_cm-1": "16 18 25 43 45 49 67 76 80 104 133 140 157 175 202 238 256 265 299 322 352 365 389 413 499 509 568 617 714 792 865 936 972 995 1000 1021 1058 1138 1165 1293 1348 1351 1400 1412 1415 1428 1558 2924 2928 2972 3002 3009 3038 3075", "poses_and_their_eV_above_it_on_the_structures_mesh": [["O to 1 Si; C to 1 Si; I to 1 Si", 0.0], ["C to 1 Ni (×2); O to 1 Si; C to 1 Si", 0.04], ["C to 1 Si (×2); O to 1 Si; C to 1 Ni; I to 1 Si", 0.31]], "structure_Å": "C1 0.00 0.00 2.71; H2 0.73 0.44 2.00; H3 0.56 -0.28 3.61; H4 -0.76 0.75 2.97; C5 -0.61 -1.23 2.12; O6 0.29 -2.13 1.65; C7 -1.96 -1.46 2.11; H8 -2.59 -0.67 2.54; C9 -2.69 -2.74 1.83; C10 -2.12 -3.92 2.62; H11 -2.70 -4.84 2.44; H12 -1.09 -4.12 2.29; H13 -2.09 -3.70 3.69; O14 -4.08 -2.48 2.20; Si15 -5.12 -2.93 3.36; I16 -6.99 -1.35 3.32; I17 -5.99 -5.21 2.65; I18 -4.22 -3.04 5.66; Si(s) 0.58 -2.45 0.00; Si(s) -2.65 -3.27 -0.12; Si(s) -5.20 -5.53 -0.13"}, "run_times": ["a search for a fragment's poses with the learned potential PET-MAD (138 atoms): 1,477 s on 16 vCPUs (AMD EPYC).", "relaxations with a learned potential, and not DFT (138 atoms): 56 s on one shared H100.", "rev-vdW-DF2 relaxation of a slab, 5 runs (120 to 138 atoms): 55 to 367 s each on 16 vCPUs (AMD EPYC, Intel Xeon).", "rev-vdW-DF2 single point on a slab, with a search for lower electronic states, 4 runs (120 to 138 atoms): 36 to 2,026 s each on 16 vCPUs (AMD EPYC, Intel Xeon).", "r²SCAN+rVV10 single point on a slab, with a search for lower electronic states, 2 runs (120 to 138 atoms): 214 to 1,150 s each on 16 vCPUs (AMD EPYC, Intel Xeon).", "optB88-vdW single point on a slab, with a search for lower electronic states, 2 runs (120 to 138 atoms): 69 to 144 s each on 16 vCPUs (AMD EPYC, Intel Xeon).", "RPBE single point on a slab, with a search for lower electronic states, 2 runs (120 to 138 atoms): 54 to 91 s each on 16 vCPUs (AMD EPYC).", "rev-vdW-DF2 force constants of an adsorbate by finite differences in the DFT code, 3 runs (138 atoms): 1,098 to 1,529 s each on 16 vCPUs (AMD EPYC, Intel Xeon)."]}